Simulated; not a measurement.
{"formula": "CsI", "space_group": "Fm-3m", "property": "Seebeck coefficient against doping and temperature", "of": {"carriers": "holes"}, "method": {"name": "Boltzmann equation at a constant relaxation time, on HSE06's bands with spin–orbit coupling, as our own script fitted them to its levels and r²SCAN's", "program": "The DFT code and BoltzTraP2 26.3.1", "known_error": "In our only tests with gaps over 1 eV in r²SCAN, on three oxides and TiCoSb, whose gaps reach 2.2 eV, it fell short of all 14 measured coefficients, typically by a third."}, "notes": ["BoltzTraP2 interpolated the bands from 52 k-points that symmetry leaves distinct, and misses further points near the edges by about 1 meV.", "Each mass is that of one parabolic band with as many holes and the same conductivity or Seebeck coefficient.", "While one sign of carrier conducts, the coefficient depends on how the relaxation time changes with energy, and not on its length. The second set of values has scattering in proportion to the density of states, which in doped crystals missed measurements by more, nearly always falling short, and sometimes had the wrong sign.", "Doping only moves the Fermi level in the static crystal's bands, which is crude at 10²¹ per cm³. Phonon drag and polarons are left out, and whether the crystal can be so doped or so heated isn't calculated.", "The remaining notes are on the crystal's structure and ground state.", "A real form can lie above another if it is made at high pressure or temperature. DFT can also misrank two forms, as r²SCAN puts rutile above anatase, and hcp Co above bcc.", "The gap of a halide in r²SCAN+rVV10 is typically 25 to 35% too narrow, by our tests.", "With spin–orbit coupling a gap in r²SCAN+rVV10 is usually too narrow, so it needn't be nearer the real one than the gap without."], "caution": "Some of these results are doubtful; see the notes after them.", "structure": {"cell": {"a": 7.674}, "sites": [["Cs", "4a", 0, 0, 0], ["I", "4b", 0.5, 0.5, 0.5]], "relaxed_in": "r²SCAN+rVV10", "starting_structure": "a calculated one from the Materials Project"}, "values": {"net_doping_per_cm3": [1e+18, 1e+19, 1e+20, 1e+21], "seebeck_coefficient_microvolt_per_K": {"300 K": [673, 476, 284, 127], "600 K": [771, 572, 375, 185], "900 K": [811, 612, 414, 218]}, "seebeck_coefficient_with_scattering_by_density_of_states_microvolt_per_K": {"300 K": [588, 390, 201, 65], "600 K": [698, 499, 304, 126], "900 K": [754, 556, 358, 168]}, "conductivity_over_relaxation_time_1e18_per_ohm_m_s": {"300 K": [0.015, 0.15, 1.5, 14], "600 K": [0.012, 0.12, 1.2, 11], "900 K": [0.0094, 0.094, 0.93, 8.7]}, "fermi_level_below_the_valence_band_top_eV": {"300 K": [-0.13, -0.07, -0.01, 0.08], "600 K": [-0.33, -0.22, -0.09, 0.04], "900 K": [-0.56, -0.38, -0.2, -0.01]}, "conductivity_mass_in_electron_masses": {"300 K": [1.9, 1.9, 1.9, 2.1], "600 K": [2.3, 2.3, 2.3, 2.5], "900 K": [3.0, 3.0, 3.0, 3.3]}, "seebeck_mass_in_electron_masses": {"300 K": [4.0, 4.0, 4.2, 4.9], "600 K": [4.3, 4.3, 4.3, 4.2], "900 K": [3.9, 3.9, 3.9, 3.7]}, "highest_power_factor_over_relaxation_time_1e10_W_per_m_K2_s": {"300 K": 22, "600 K": 38, "900 K": 41}, "doping_at_that_power_factor_per_cm3": {"300 K": 1e+21, "600 K": 1e+21, "900 K": 1e+21}, "seebeck_coefficient_at_that_power_factor_microvolt_per_K": {"300 K": 129, "600 K": 185, "900 K": 218}, "gap_of_these_bands_eV": 4.65}, "ground_state": {"method": "r²SCAN+rVV10", "program": "dft", "energy_above_hull_meV_per_atom": 41, "magnetic_order": "none"}, "notes_on_the_results": {"notes": ["The bands are r²SCAN's, corrected by a fit to HSE06's own levels at 56 k-points. Near the edges the fit misses a point that is left out of it by about 1 meV, on average.", "The bands have a gap of 4.65 eV, against a gap of 4.26 eV in r²SCAN with spin–orbit coupling.", "Within 0.3 eV of their top, the valence bands have maxima at Γ (one valley, shared by 2 bands).", "The highest power factor is sought among the dopings of 10¹⁷ to 10²¹ per cm³ that give the coefficient the carriers' own sign, and leave the Fermi level within 0.5 eV of the gap. At 600 and 900 K it is still rising at one of those limits.", "The remaining notes are on the crystal's structure and ground state.", "The crystal lies 41 meV per atom above another structure of this formula, a measured one (COD 9008790) in space group Pm-3m."]}, "run_times": {"this_property": ["r²SCAN single point, 2 runs (2 atoms): 4 s (5×5×5 k-mesh) and 4 s (7×7×7 k-mesh) on 4 vCPUs (AMD EPYC).", "r²SCAN single point with band energies, 2 runs (2 atoms, 5×5×5 k-mesh): 5 s (bands at 2 k-points) and 6 s (bands at 29 k-points) on 4 vCPUs.", "r²SCAN+SOC single point with band energies, 4 runs (2 atoms, 5×5×5 k-mesh): from 6 s (bands at 10 k-points) to 16 s (bands at 51 k-points) on 4 vCPUs (AMD EPYC), summing to 41 s.", "Gaussian-process model of a hybrid's correction to the bands, 3 runs: 1 s each on 4 vCPUs (AMD EPYC), summing to 3 s.", "HSE06+SOC single point with band energies, 2 runs (2 atoms, 4×4×4 k-mesh, light settings): 22 s (bands at 20 k-points) and 29 s (bands at 28 k-points) on 16 vCPUs (AMD EPYC).", "BoltzTraP2, band interpolation and Boltzmann transport (2 atoms, 5 bands, 52 irreducible k-points): 5 s on 4 vCPUs (AMD EPYC).", "BoltzTraP2, band interpolation and search for valleys (2 atoms, 5 bands, 52 irreducible k-points): 3 s on 4 vCPUs (AMD EPYC).", "Together these used 18 vCPU-minutes."]}}